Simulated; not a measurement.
{"formula": "Ga4SbAs3", "space_group": "P-43m", "property": "point defect", "of": {"defect": "As vacancy"}, "method": {"name": "r²SCAN+rVV10 supercell at one k-point, searched from several starting structures in PBEsol, corrected for its size, and set against HSE06's band edges, with the energies of the states that are stable or nearly so from a larger supercell of 96 atoms", "program": "VASP 6.6.1, with our DFT code for the band edges and the permittivity, and pydefect 0.10.1 for the correction", "known_error": "Seven anion vacancies' levels were 0.6 eV from measured ones on average; formation energies were 0.5 eV off for Schottky and Frenkel pairs, nearly all in halides, and a like calculation of neutral oxygen vacancies was 0.8 eV off; those tests had no larger supercell."}, "notes": ["Charges from +3 to −3 were calculated, in a supercell of 48 atoms whose images lie 10.0 Å apart. There, at one mean-value k-point, away from Γ, VASP relaxed 19 defect structures with PBEsol, and then, with r²SCAN+rVV10, the best at each charge that the defect held. A relaxation stops, often at its first step in the second functional, once it is predicted to gain under 4 meV more in the first or 8 meV in the second, and that gain is counted. One that runs out of steps may have up to 50 meV left. The size correction (after Kumagai and Oba) uses a static permittivity of 13.4, from our DFT code's perturbation theory with r²SCAN. That functional gives this crystal a direct gap of only 0.49 eV, so the permittivity is a rough one, from a coarse k-mesh that avoids the points of high symmetry.", "The remaining notes are on the crystal's structure and ground state.", "With spin–orbit coupling a gap in r²SCAN+rVV10 is usually too narrow, so it needn't be nearer the real one than the gap without."], "caution": "Some of these results are doubtful; see the notes after them.", "structure": {"cell": {"a": 5.764}, "sites": [["Ga", "4e", 0.2584, 0.2584, 0.2584], ["Sb", "1a", 0, 0, 0], ["As", "3c", 0, 0.5, 0.5]], "relaxed_in": "r²SCAN+rVV10", "starting_structure": "an ordered model of a disordered alloy, made by putting other elements into a structure from the Materials Project or the Crystallography Open Database and relaxing it with the learned potential PET-OMat"}, "values": {"host_band_gap_eV": 0.83, "stable_charges": [1, -1], "transition_levels": [{"charges": "+1/-1", "above_valence_band_eV": 0.18, "below_conduction_band_eV": 0.65}], "formation_energy_with_fermi_level_at_valence_band_top_eV": {"+3": 2.79, "+2": 2.7, "+1": 1.98, "-1": 2.34, "-2": 3.77}, "formation_energy_with_fermi_level_in_mid_gap_eV": 1.93, "growth_for_these_energies": {"favours_the_defect": "most", "chemical_potentials_from_elements_at_0_K_eV": {"As": -0.88}, "in_equilibrium_with": ["the phases into which the crystal would decompose, in its place", "elemental Ga", "solid GaSb from the Materials Project"]}, "opposite_growth": {"chemical_potentials_from_elements_at_0_K_eV": {"As": -0.47}, "in_equilibrium_with": ["the phases into which the crystal would decompose, in its place", "elemental Sb", "solid GaAs from the Materials Project"], "adds_to_formation_energy_eV": 0.41}}, "ground_state": {"method": "r²SCAN+rVV10", "program": "our DFT code", "energy_above_hull_meV_per_atom": 29, "magnetic_order": "none"}, "notes_on_the_results": {"notes": ["Aligned by the mean electrostatic potential, HSE06's valence-band top lies 0.15 eV below r²SCAN+rVV10's, and its conduction-band bottom 0.24 eV above r²SCAN+rVV10's, whose gap is 0.45 eV with the supercell's settings. These values leave out spin–orbit coupling, which narrows the ground state's gap by 0.14 eV. Unless it is said below, a deep level stays put while those edges move, so its depth changes by that edge's shift.", "With r²SCAN+rVV10, VASP also relaxed the states that are stable or nearly so in a larger supercell, of 96 atoms whose images lie 14.1 Å apart, and corrected them likewise. That changed their energies by −0.07 eV at +1, −0.29 eV at 0 and −0.02 eV at −1. The results include those changes, while the structures and any other state's energy are the first cell's. Counting from the valence-band top, the first cell alone gave (+1/−1) at 0.16 eV.", "The level (+1/−1) takes more than one electron at once (negative U), and there the charge 0 lies 0.16 eV higher by a hydrogen-like estimate.", "At a charge of +1, its 4 nearest Ga (at first 2.47 Å away) move by up to 0.6 Å outwards and 0.4 Å inwards. At a charge of −1, its 4 nearest Ga (at first 2.47 Å away) move about 0.35 Å inwards.", "These energies put the crystal 29 meV per atom above its competing phases of other formulas, which is within the functional's error, so it is taken as level with them, which narrows the chemical potentials' range or fixes them.", "With the Fermi level at the valence-band top, the formation energy is 5.10 eV at a charge of −3. By these runs that charge is never stable, and in a larger cell the defect may not keep it.", "The remaining notes are on the crystal's structure and ground state.", "In r²SCAN+rVV10, a gap as narrow as this crystal's is often half the real one, or less."]}, "run_times": {"this_property": ["Our DFT code, r²SCAN single point, 2 runs (8 atoms): 6 s (54 k-points) and 8 s (256 k-points) on 4 vCPUs (AMD EPYC).", "Our DFT code, r²SCAN single point with band energies, 3 runs (8 atoms): from 4 s (5×5×5 k-mesh, bands at 4 k-points) to 14 s (128 k-points, bands at 48 k-points) on 4 vCPUs (AMD EPYC), summing to 25 s.", "Our DFT code, HSE06 single point with band energies (8 atoms, 5×5×5 k-mesh, bands at 1 k-point): 26 s on 16 vCPUs (AMD EPYC).", "Our DFT code, r²SCAN DFPT permittivity and Born charges with their ground state (8 atoms, 54 k-points): 3.7 min on 4 vCPUs (Intel Xeon Platinum 8259CL).", "Our DFT code, r²SCAN DFPT Γ-point phonons with their ground state (8 atoms, 54 k-points): 6.3 min on 4 vCPUs (AMD EPYC 9R45).", "pydefect, finite-size charge corrections, 24 runs: 2 to 3 s each on 4 vCPUs, summing to 50 s.", "Its runs, timed or not, include those on the perfect crystal, and any on an element, but not those behind its hull of competing phases."]}}